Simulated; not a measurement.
{"series": "dissociative adsorption, as the cover of the other sites changes (reaction: SbH₃(g) → SbH₂* + H*; crystal: Si; face: (001)-2×1; at the two atoms of one dimer (bare Si and bare Ge))", "what_changes": "the cover of the other sites", "about": "These values are gathered from the members' own records, and the series may have further members that aren't given here. A pair of members is compared in the methods that have both. The methods disagree on it if two put it in opposite orders, each by more than any stated margin, and it's otherwise too close to tell if one is within that margin. Signs are counted likewise. A percentage is null where the mean size is within the margin. Agreement between methods doesn't show that they're right.", "quantities": [{"quantity": "the barrier from the lowest earlier minimum on the surface to the saddle, in eV", "methods_and_checks": [{"for": ["H"], "about": "Plane-wave PAW DFT on slabs in the DFT code, with no zero-point terms. A learned potential proposed the structures, r²SCAN+rVV10 converged them, and any other method is a single point on those. This sort of step missed our check against measurements. Against 3 measured activation energies of hydrides' and HCl's sticking on Si(001) and Ge(001), with zero-point terms added and the lowest of our mechanisms for each, r²SCAN+rVV10 was off by 0.33 eV on average (98% of their mean size), and too low in each. On the same structures the error was 0.26 eV (77%) in HSE06-D3(BJ), 0.21 eV (62%) in rev-vdW-DF2, 0.19 eV (57%) in RPBE. An apparent activation energy of sticking is only a rough measure of the saddle's energy from the gas. RPBE has no dispersion term, so can put a state that dispersion binds, as it does a large adsorbed molecule, far too high. The methods' agreement is therefore also counted without it. A value “on a cluster” is a hybrid's on the slab, corrected to the named method on a cluster that is cut from it, and so isn't independent of that hybrid's."}, {"for": ["none"], "about": "Plane-wave PAW DFT on slabs in the DFT code, with no zero-point terms. A learned potential proposed the structures, r²SCAN+rVV10 converged them, and any other method is a single point on those. This sort of step missed our check against measurements. Against 3 measured activation energies of hydrides' and HCl's sticking on Si(001) and Ge(001), with zero-point terms added and the lowest of our mechanisms for each, r²SCAN+rVV10 was off by 0.33 eV on average (98% of their mean size), and too low in each. On the same structures the error was 0.26 eV (77%) in HSE06-D3(BJ), 0.21 eV (62%) in rev-vdW-DF2, 0.19 eV (57%) in RPBE. An apparent activation energy of sticking is only a rough measure of the saddle's energy from the gas. RPBE has no dispersion term, so can put a state that dispersion binds, as it does a large adsorbed molecule, far too high. The methods' agreement is therefore also counted without it."}], "members": [{"member": "H", "r²SCAN+rVV10": 0.33, "CCSD(T) on a cluster": 0.44, "HSE06-D3(BJ)": 0.45, "rev-vdW-DF2": 0.28, "RPBE": 0.27, "ωB97M-V": 0.51}, {"member": "none", "note": "Its own record lists a doubt. Its reaction energy is for the product in which SbH₂ goes to the Ge atom and H to the Si atom, and its other values are for a path on which SbH₂ goes to the Si atom and H to the Ge atom.", "r²SCAN+rVV10": 0.62, "HSE06-D3(BJ)": 0.7, "rev-vdW-DF2": 0.61, "RPBE": 0.6}], "agreement": {"margin": 0.03, "all methods but CCSD(T) on a cluster and RPBE": {"on_each_member's_sign": {"agree": 2, "disagree": 0}, "on_each_pair's_order": {"agree": 1, "disagree": 0}}, "all methods": {"on_each_member's_sign": {"agree": 2, "disagree": 0}, "on_each_pair's_order": {"agree": 1, "disagree": 0}}, "HSE06-D3(BJ) against r²SCAN+rVV10": {"on_each_member's_sign": {"agree": 2, "disagree": 0}, "on_each_pair's_order": {"agree": 1, "disagree": 0}, "mean_difference": 0.1, "mean_absolute_difference_as_percent_of_the_mean_size": 21.1, "mean_absolute_difference_in_changes_between_members_as_percent_of_their_mean_size": 13.8}, "rev-vdW-DF2 against r²SCAN+rVV10": {"on_each_member's_sign": {"agree": 2, "disagree": 0}, "on_each_pair's_order": {"agree": 1, "disagree": 0}, "mean_difference": -0.03, "mean_absolute_difference_as_percent_of_the_mean_size": 6.3, "mean_absolute_difference_in_changes_between_members_as_percent_of_their_mean_size": 13.8}, "RPBE against r²SCAN+rVV10": {"on_each_member's_sign": {"agree": 2, "disagree": 0}, "on_each_pair's_order": {"agree": 1, "disagree": 0}, "mean_difference": -0.04, "mean_absolute_difference_as_percent_of_the_mean_size": 8.4, "mean_absolute_difference_in_changes_between_members_as_percent_of_their_mean_size": 13.8}}}, {"quantity": "the largest rise on the whole way from the reactants to the products, any desorption included, in eV", "methods_and_checks": [{"for": ["H"], "about": "Plane-wave PAW DFT on slabs in the DFT code, with no zero-point terms. A learned potential proposed the structures, r²SCAN+rVV10 converged them, and any other method is a single point on those. This sort of step missed our check against measurements. Against 3 measured activation energies of hydrides' and HCl's sticking on Si(001) and Ge(001), with zero-point terms added and the lowest of our mechanisms for each, r²SCAN+rVV10 was off by 0.33 eV on average (98% of their mean size), and too low in each. On the same structures the error was 0.26 eV (77%) in HSE06-D3(BJ), 0.21 eV (62%) in rev-vdW-DF2, 0.19 eV (57%) in RPBE. An apparent activation energy of sticking is only a rough measure of the saddle's energy from the gas. RPBE has no dispersion term, so can put a state that dispersion binds, as it does a large adsorbed molecule, far too high. The methods' agreement is therefore also counted without it. A value “on a cluster” is a hybrid's on the slab, corrected to the named method on a cluster that is cut from it, and so isn't independent of that hybrid's."}, {"for": ["none"], "about": "Plane-wave PAW DFT on slabs in the DFT code, with no zero-point terms. A learned potential proposed the structures, r²SCAN+rVV10 converged them, and any other method is a single point on those. This sort of step missed our check against measurements. Against 3 measured activation energies of hydrides' and HCl's sticking on Si(001) and Ge(001), with zero-point terms added and the lowest of our mechanisms for each, r²SCAN+rVV10 was off by 0.33 eV on average (98% of their mean size), and too low in each. On the same structures the error was 0.26 eV (77%) in HSE06-D3(BJ), 0.21 eV (62%) in rev-vdW-DF2, 0.19 eV (57%) in RPBE. An apparent activation energy of sticking is only a rough measure of the saddle's energy from the gas. RPBE has no dispersion term, so can put a state that dispersion binds, as it does a large adsorbed molecule, far too high. The methods' agreement is therefore also counted without it."}], "members": [{"member": "H", "r²SCAN+rVV10": 0.33, "CCSD(T) on a cluster": 0.44, "HSE06-D3(BJ)": 0.45, "rev-vdW-DF2": 0.28, "RPBE": 0.27, "ωB97M-V": 0.51}, {"member": "none", "note": "Its own record lists a doubt. Its reaction energy is for the product in which SbH₂ goes to the Ge atom and H to the Si atom, and its other values are for a path on which SbH₂ goes to the Si atom and H to the Ge atom.", "r²SCAN+rVV10": 0.62, "HSE06-D3(BJ)": 0.7, "rev-vdW-DF2": 0.61, "RPBE": 0.6}], "agreement": {"margin": 0.03, "all methods but CCSD(T) on a cluster and RPBE": {"on_each_member's_sign": {"agree": 2, "disagree": 0}, "on_each_pair's_order": {"agree": 1, "disagree": 0}}, "all methods": {"on_each_member's_sign": {"agree": 2, "disagree": 0}, "on_each_pair's_order": {"agree": 1, "disagree": 0}}, "HSE06-D3(BJ) against r²SCAN+rVV10": {"on_each_member's_sign": {"agree": 2, "disagree": 0}, "on_each_pair's_order": {"agree": 1, "disagree": 0}, "mean_difference": 0.1, "mean_absolute_difference_as_percent_of_the_mean_size": 21.1, "mean_absolute_difference_in_changes_between_members_as_percent_of_their_mean_size": 13.8}, "rev-vdW-DF2 against r²SCAN+rVV10": {"on_each_member's_sign": {"agree": 2, "disagree": 0}, "on_each_pair's_order": {"agree": 1, "disagree": 0}, "mean_difference": -0.03, "mean_absolute_difference_as_percent_of_the_mean_size": 6.3, "mean_absolute_difference_in_changes_between_members_as_percent_of_their_mean_size": 13.8}, "RPBE against r²SCAN+rVV10": {"on_each_member's_sign": {"agree": 2, "disagree": 0}, "on_each_pair's_order": {"agree": 1, "disagree": 0}, "mean_difference": -0.04, "mean_absolute_difference_as_percent_of_the_mean_size": 8.4, "mean_absolute_difference_in_changes_between_members_as_percent_of_their_mean_size": 13.8}}}, {"quantity": "the saddle's energy from the gas, in eV", "methods_and_checks": [{"for": ["H"], "about": "Plane-wave PAW DFT on slabs in the DFT code, with no zero-point terms. A learned potential proposed the structures, r²SCAN+rVV10 converged them, and any other method is a single point on those. This sort of step missed our check against measurements. Against 3 measured activation energies of hydrides' and HCl's sticking on Si(001) and Ge(001), with zero-point terms added and the lowest of our mechanisms for each, r²SCAN+rVV10 was off by 0.33 eV on average (98% of their mean size), and too low in each. On the same structures the error was 0.26 eV (77%) in HSE06-D3(BJ), 0.21 eV (62%) in rev-vdW-DF2, 0.19 eV (57%) in RPBE. An apparent activation energy of sticking is only a rough measure of the saddle's energy from the gas. RPBE has no dispersion term, so can put a state that dispersion binds, as it does a large adsorbed molecule, far too high. The methods' agreement is therefore also counted without it. A value “on a cluster” is a hybrid's on the slab, corrected to the named method on a cluster that is cut from it, and so isn't independent of that hybrid's."}, {"for": ["none"], "about": "Plane-wave PAW DFT on slabs in the DFT code, with no zero-point terms. A learned potential proposed the structures, r²SCAN+rVV10 converged them, and any other method is a single point on those. This sort of step missed our check against measurements. Against 3 measured activation energies of hydrides' and HCl's sticking on Si(001) and Ge(001), with zero-point terms added and the lowest of our mechanisms for each, r²SCAN+rVV10 was off by 0.33 eV on average (98% of their mean size), and too low in each. On the same structures the error was 0.26 eV (77%) in HSE06-D3(BJ), 0.21 eV (62%) in rev-vdW-DF2, 0.19 eV (57%) in RPBE. An apparent activation energy of sticking is only a rough measure of the saddle's energy from the gas. RPBE has no dispersion term, so can put a state that dispersion binds, as it does a large adsorbed molecule, far too high. The methods' agreement is therefore also counted without it."}], "members": [{"member": "H", "r²SCAN+rVV10": -0.52, "CCSD(T) on a cluster": -0.41, "HSE06-D3(BJ)": -0.62, "rev-vdW-DF2": -0.45, "RPBE": -0.03, "ωB97M-V": -0.41}, {"member": "none", "note": "Its own record lists a doubt. Its reaction energy is for the product in which SbH₂ goes to the Ge atom and H to the Si atom, and its other values are for a path on which SbH₂ goes to the Si atom and H to the Ge atom.", "r²SCAN+rVV10": -0.41, "HSE06-D3(BJ)": -0.54, "rev-vdW-DF2": -0.24, "RPBE": 0.19}], "agreement": {"margin": 0.03, "all methods but CCSD(T) on a cluster and RPBE": {"on_each_member's_sign": {"agree": 2, "disagree": 0}, "on_each_pair's_order": {"agree": 1, "disagree": 0}}, "all methods": {"on_each_member's_sign": {"agree": 0, "disagree": 1, "too_close_to_tell": 1}, "on_each_pair's_order": {"agree": 1, "disagree": 0}}, "HSE06-D3(BJ) against r²SCAN+rVV10": {"on_each_member's_sign": {"agree": 2, "disagree": 0}, "on_each_pair's_order": {"agree": 1, "disagree": 0}, "mean_difference": -0.115, "mean_absolute_difference_as_percent_of_the_mean_size": 24.7, "mean_absolute_difference_in_changes_between_members_as_percent_of_their_mean_size": 27.3}, "rev-vdW-DF2 against r²SCAN+rVV10": {"on_each_member's_sign": {"agree": 2, "disagree": 0}, "on_each_pair's_order": {"agree": 1, "disagree": 0}, "mean_difference": 0.12, "mean_absolute_difference_as_percent_of_the_mean_size": 25.8, "mean_absolute_difference_in_changes_between_members_as_percent_of_their_mean_size": 90.9}, "RPBE against r²SCAN+rVV10": {"on_each_member's_sign": {"agree": 0, "disagree": 1, "too_close_to_tell": 1}, "on_each_pair's_order": {"agree": 1, "disagree": 0}, "mean_difference": 0.545, "mean_absolute_difference_as_percent_of_the_mean_size": 117.2, "mean_absolute_difference_in_changes_between_members_as_percent_of_their_mean_size": 100.0}}}, {"quantity": "the adsorption energy, in eV", "methods_and_checks": [{"for": ["H"], "about": "Plane-wave PAW DFT on slabs in the DFT code, with no zero-point terms. A learned potential proposed the structures, r²SCAN+rVV10 converged them, and any other method is a single point on those. This sort of step missed our check against measurements. Against 3 measured activation energies of hydrides' and HCl's sticking on Si(001) and Ge(001), with zero-point terms added and the lowest of our mechanisms for each, r²SCAN+rVV10 was off by 0.33 eV on average (98% of their mean size), and too low in each. On the same structures the error was 0.26 eV (77%) in HSE06-D3(BJ), 0.21 eV (62%) in rev-vdW-DF2, 0.19 eV (57%) in RPBE. An apparent activation energy of sticking is only a rough measure of the saddle's energy from the gas. RPBE has no dispersion term, so can put a state that dispersion binds, as it does a large adsorbed molecule, far too high. The methods' agreement is therefore also counted without it. A value “on a cluster” is a hybrid's on the slab, corrected to the named method on a cluster that is cut from it, and so isn't independent of that hybrid's."}, {"for": ["none"], "about": "Plane-wave PAW DFT on slabs in the DFT code, with no zero-point terms. A learned potential proposed the structures, r²SCAN+rVV10 converged them, and any other method is a single point on those. This sort of step missed our check against measurements. Against 3 measured activation energies of hydrides' and HCl's sticking on Si(001) and Ge(001), with zero-point terms added and the lowest of our mechanisms for each, r²SCAN+rVV10 was off by 0.33 eV on average (98% of their mean size), and too low in each. On the same structures the error was 0.26 eV (77%) in HSE06-D3(BJ), 0.21 eV (62%) in rev-vdW-DF2, 0.19 eV (57%) in RPBE. An apparent activation energy of sticking is only a rough measure of the saddle's energy from the gas. RPBE has no dispersion term, so can put a state that dispersion binds, as it does a large adsorbed molecule, far too high. The methods' agreement is therefore also counted without it."}], "members": [{"member": "H", "r²SCAN+rVV10": -0.84, "CCSD(T) on a cluster": -0.85, "HSE06-D3(BJ)": -1.07, "rev-vdW-DF2": -0.72, "RPBE": -0.31, "ωB97M-V": -0.91}, {"member": "none", "note": "Its own record lists a doubt. Its reaction energy is for the product in which SbH₂ goes to the Ge atom and H to the Si atom, and its other values are for a path on which SbH₂ goes to the Si atom and H to the Ge atom.", "r²SCAN+rVV10": -1.02, "HSE06-D3(BJ)": -1.24, "rev-vdW-DF2": -0.85, "RPBE": -0.41}], "agreement": {"margin": 0.03, "all methods but CCSD(T) on a cluster and RPBE": {"on_each_member's_sign": {"agree": 2, "disagree": 0}, "on_each_pair's_order": {"agree": 1, "disagree": 0}}, "all methods": {"on_each_member's_sign": {"agree": 2, "disagree": 0}, "on_each_pair's_order": {"agree": 1, "disagree": 0}}, "HSE06-D3(BJ) against r²SCAN+rVV10": {"on_each_member's_sign": {"agree": 2, "disagree": 0}, "on_each_pair's_order": {"agree": 1, "disagree": 0}, "mean_difference": -0.225, "mean_absolute_difference_as_percent_of_the_mean_size": 24.2, "mean_absolute_difference_in_changes_between_members_as_percent_of_their_mean_size": 5.6}, "rev-vdW-DF2 against r²SCAN+rVV10": {"on_each_member's_sign": {"agree": 2, "disagree": 0}, "on_each_pair's_order": {"agree": 1, "disagree": 0}, "mean_difference": 0.145, "mean_absolute_difference_as_percent_of_the_mean_size": 15.6, "mean_absolute_difference_in_changes_between_members_as_percent_of_their_mean_size": 27.8}, "RPBE against r²SCAN+rVV10": {"on_each_member's_sign": {"agree": 2, "disagree": 0}, "on_each_pair's_order": {"agree": 1, "disagree": 0}, "mean_difference": 0.57, "mean_absolute_difference_as_percent_of_the_mean_size": 61.3, "mean_absolute_difference_in_changes_between_members_as_percent_of_their_mean_size": 44.4}}}, {"quantity": "the reaction energy, in eV", "methods_and_checks": [{"for": ["H"], "about": "Plane-wave PAW DFT on slabs in the DFT code, with no zero-point terms. A learned potential proposed the structures, r²SCAN+rVV10 converged them, and any other method is a single point on those. This sort of step missed our check against measurements. Against 3 measured activation energies of hydrides' and HCl's sticking on Si(001) and Ge(001), with zero-point terms added and the lowest of our mechanisms for each, r²SCAN+rVV10 was off by 0.33 eV on average (98% of their mean size), and too low in each. On the same structures the error was 0.26 eV (77%) in HSE06-D3(BJ), 0.21 eV (62%) in rev-vdW-DF2, 0.19 eV (57%) in RPBE. An apparent activation energy of sticking is only a rough measure of the saddle's energy from the gas. RPBE has no dispersion term, so can put a state that dispersion binds, as it does a large adsorbed molecule, far too high. The methods' agreement is therefore also counted without it. A value “on a cluster” is a hybrid's on the slab, corrected to the named method on a cluster that is cut from it, and so isn't independent of that hybrid's."}, {"for": ["none"], "about": "Plane-wave PAW DFT on slabs in the DFT code, with no zero-point terms. A learned potential proposed the structures, r²SCAN+rVV10 converged them, and any other method is a single point on those. This sort of step missed our check against measurements. Against 3 measured activation energies of hydrides' and HCl's sticking on Si(001) and Ge(001), with zero-point terms added and the lowest of our mechanisms for each, r²SCAN+rVV10 was off by 0.33 eV on average (98% of their mean size), and too low in each. On the same structures the error was 0.26 eV (77%) in HSE06-D3(BJ), 0.21 eV (62%) in rev-vdW-DF2, 0.19 eV (57%) in RPBE. An apparent activation energy of sticking is only a rough measure of the saddle's energy from the gas. RPBE has no dispersion term, so can put a state that dispersion binds, as it does a large adsorbed molecule, far too high. The methods' agreement is therefore also counted without it."}], "members": [{"member": "H", "r²SCAN+rVV10": -2.55, "CCSD(T) on a cluster": -2.65, "HSE06-D3(BJ)": -2.68, "rev-vdW-DF2": -2.26, "RPBE": -1.82, "ωB97M-V": -2.65}, {"member": "none", "note": "Its own record lists a doubt. Its reaction energy is for the product in which SbH₂ goes to the Ge atom and H to the Si atom, and its other values are for a path on which SbH₂ goes to the Si atom and H to the Ge atom.", "r²SCAN+rVV10": -2.38, "HSE06-D3(BJ)": -2.48, "rev-vdW-DF2": -2.09, "RPBE": -1.64}], "agreement": {"margin": 0.03, "all methods but CCSD(T) on a cluster and RPBE": {"on_each_member's_sign": {"agree": 2, "disagree": 0}, "on_each_pair's_order": {"agree": 1, "disagree": 0}}, "all methods": {"on_each_member's_sign": {"agree": 2, "disagree": 0}, "on_each_pair's_order": {"agree": 1, "disagree": 0}}, "HSE06-D3(BJ) against r²SCAN+rVV10": {"on_each_member's_sign": {"agree": 2, "disagree": 0}, "on_each_pair's_order": {"agree": 1, "disagree": 0}, "mean_difference": -0.115, "mean_absolute_difference_as_percent_of_the_mean_size": 4.7, "mean_absolute_difference_in_changes_between_members_as_percent_of_their_mean_size": 17.6}, "rev-vdW-DF2 against r²SCAN+rVV10": {"on_each_member's_sign": {"agree": 2, "disagree": 0}, "on_each_pair's_order": {"agree": 1, "disagree": 0}, "mean_difference": 0.29, "mean_absolute_difference_as_percent_of_the_mean_size": 11.8, "mean_absolute_difference_in_changes_between_members_as_percent_of_their_mean_size": 0.0}, "RPBE against r²SCAN+rVV10": {"on_each_member's_sign": {"agree": 2, "disagree": 0}, "on_each_pair's_order": {"agree": 1, "disagree": 0}, "mean_difference": 0.735, "mean_absolute_difference_as_percent_of_the_mean_size": 29.8, "mean_absolute_difference_in_changes_between_members_as_percent_of_their_mean_size": 5.9}}}]}